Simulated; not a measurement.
{"formula": "Ba6SbS4", "space_group": "Cmcm", "property": "relaxed structure and formation energy", "method": {"name": "r²SCAN+rVV10", "program": "dft"}, "notes": ["A learned potential took the relaxation's first steps, and DFT finished it. No distortion of lower symmetry was looked for, except any that an order of spins or orbitals brings, so the crystal may be unstable against one.", "The values with spin–orbit coupling rest on a further run, with no atom moved and the spins started along c. All the others leave it out.", "The hull is built from a list of measured and predicted phases of these elements, in the same method. Most of those were relaxed by a learned potential and then loosely by DFT, which in a few left the potential's cell as it was.", "A label such as Ba1 counts that element's sites, in the structure's order.", "The formation energy is relative to bcc Ba, rhombohedral Sb and orthorhombic S₈.", "Our list of phases has no other structure of this formula, so none was compared.", "r²SCAN+rVV10 can give a metal moments that are too large, or that the real one lacks, and can choose the wrong order."], "caution": "Some of these results are doubtful; see the notes after them.", "values": {"formation_energy_eV_per_atom": -2.055, "energy_above_hull_meV_per_atom": 32, "cohesive_energy_eV_per_atom": 4.64, "band_gap_eV": 0.0, "states_at_fermi_level_per_eV_per_atom": 0.16, "unenhanced_sommerfeld_coefficient_mJ_per_K2_per_mol_of_atoms": 0.38, "density_g_per_cm3": 4.49, "volume_Å3_per_atom": 36.09, "magnetic_order": "ferromagnetic", "kind_of_order_is_decided_in_this_method": false, "net_moment_μB_per_formula_unit": 0.94, "formation_energy_with_spin_orbit_eV_per_atom": -2.056, "band_gap_with_spin_orbit_eV": 0.0, "states_at_fermi_level_with_spin_orbit_per_eV_per_atom": 0.17, "dimensions_of_bonding": 3, "is_polar": false, "nearest_neighbours_Å": {"Ba–S": 3.12, "Ba–Sb": 3.46}, "neighbours": {"Ba1": "6 S (2 at 3.13 and 4 at 3.23 Å) [BaS₆ octahedron]", "Ba2": "2 S at 3.15 Å (138° apart) and 2 Sb at 3.46 Å [BaS₂Sb₂, with angles of 84, 105 and 138°]", "Ba3": "5 S (3 at 3.18 and 2 at 3.23 Å) and 1 Sb at 4.16 Å [BaS₅ square pyramid]", "Ba4": "3 S (1 at 3.12 and 2 at 3.22 Å) and 2 Sb at 3.52 Å [BaS₃, with angles of 92°]", "Sb": "8 Ba (2 at 3.46, 4 at 3.52 and 2 at 4.16 Å) [1 more Ba at 4.87 Å]", "S1": "6 Ba at 3.13 to 3.22 Å", "S2": "6 Ba (1 at 3.12, 1 at 3.18 and 4 at 3.23 Å)"}, "lowest_mixture_of_other_formulas": [{"formula": "BaS", "space_group": "Fm-3m", "share_of_atoms": 0.727, "formation_energy_eV_per_atom": -2.448, "structure_is_from": "the Materials Project"}, {"formula": "Ba5Sb3", "space_group": "P6_3/mcm", "share_of_atoms": 0.242, "formation_energy_eV_per_atom": -1.262, "structure_is_from": "the Materials Project"}, {"formula": "Ba", "share_of_atoms": 0.03}], "energy_above_that_mixture_meV_per_atom": 32}, "structure": {"cell": {"a": 4.642, "b": 14.879, "c": 22.99}, "sites": [["Ba", "4a", 0, 0, 0], ["Ba", "4c", 0, 0.1687, 0.25], ["Ba", "8f", 0, 0.2725, 0.5846], ["Ba", "8f", 0, 0.457, 0.1621], ["Sb", "4c", 0, 0.8415, 0.25], ["S", "8f", 0, 0.0936, 0.1221], ["S", "8f", 0, 0.3624, 0.0407]], "relaxed_in": "r²SCAN+rVV10", "before_relaxation": {"source": "a calculated one from the Alexandria database", "space_group": "Cmcm", "cell": {"a": 4.672, "b": 15.056, "c": 23.264}, "sites": [["Ba", "4a", 0, 0, 0], ["Ba", "4c", 0, 0.1712, 0.25], ["Ba", "8f", 0, 0.2738, 0.5834], ["Ba", "8f", 0, 0.4565, 0.1611], ["Sb", "4c", 0, 0.842, 0.25], ["S", "8f", 0, 0.0934, 0.1231], ["S", "8f", 0, 0.3624, 0.0411]]}}, "notes_on_the_results": {"notes": ["The states at the Fermi level are averaged over about 0.1 eV. Its bands overlap so little that this average may be what gives it most of them, so they and the Sommerfeld coefficient are only rough.", "Through its 2 to 6 S, each Ba shares edges with 0 to 12 Ba, and corners with 6 to 10 Ba (Ba–S–Ba 88 to 179°). That count leaves out Sb.", "The relaxed crystal is itself among the listed phases, one from Alexandria.", "The magnetic order is undecided, since a rougher run with opposed spins, which are slight within the atomic spheres, ended near or below parallel spins and wasn't followed up.", "It has no gap, as the valence and conduction bands overlap, by at least 0.17 eV.", "With spin–orbit coupling it has no gap, as the valence and conduction bands, of both spins together, overlap by at least 0.15 eV. Without it there is none, as they overlap by at least 0.17 eV. The two overlaps come from different k-points, so a change in them needn't all be the coupling's.", "Its bands, in r²SCAN+rVV10, touch or overlap only slightly, and that functional can close a real gap."], "on_the_method": {"known_error": "On compounds with a large volume per atom in our tests, it missed measured formation enthalpies by 0.06 eV per atom and volumes by 1.7% on average. Its competing phases and elements may have used any of our builds. Put on one zero, their energies agreed within 0.13 meV per atom in nine of ten, but about one magnetic run in fifty ended in another state."}}, "run_times": {"relaxation_and_ground_state": ["The learned potential PET-MAD, first guess at the structure, which DFT may not use (22 atoms): 9 s on 4 vCPUs (Intel Xeon).", "r²SCAN+rVV10 single point, 7 runs: from 12 s (22 atoms, 48 k-points, light settings) to 34 s (44 atoms, 24 k-points, spin-polarised, light settings) on 16 vCPUs (AMD EPYC), summing to 2.5 min.", "r²SCAN+rVV10 relaxation, 4 runs (22 atoms): from 27 s (48 k-points, 7 steps) to 83 s (225 k-points, spin-polarised, 2 steps) on 16 vCPUs (AMD EPYC), summing to 3.7 min.", "r²SCAN+rVV10 single point with band energies, 3 runs (22 atoms, 225 k-points, spin-polarised): from 66 s (bands at 21 k-points) to 1.8 min (bands at 86 k-points) on 16 vCPUs, summing to 4.2 min.", "r²SCAN+rVV10 single point with density of states (22 atoms, 40 k-points, 320-point k-mesh for the density of states, spin-polarised): 54 s on 16 vCPUs (AMD EPYC).", "r²SCAN+rVV10+SOC single point with density of states (22 atoms, 40 k-points, 320-point k-mesh for the density of states): 2.7 min on 16 vCPUs (AMD EPYC).", "r²SCAN+rVV10+SOC single point with band energies (22 atoms, 40 k-points, bands at 17 k-points): 71 s on 16 vCPUs (AMD EPYC).", "Together these used 4.1 vCPU-hours."]}}